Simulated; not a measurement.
{"formula": "Ag6AlSn", "space_group": "P4/mmm", "property": "Mössbauer parameters", "of": {"nucleus": "119Sn"}, "method": {"name": "r²SCAN", "program": "dft", "known_error": "In our tests its isomer shifts missed 27 measured ones by 0.12 mm/s on average, and its splittings were typically a quarter off, and too large for tin(II)."}, "notes": ["The parameters are for atoms at rest. Velocities are for the γ ray of 23.87 keV. The splitting has the sign of eQVzz, for the excited level's tabulated quadrupole moment Q of −132 mb (Stone, IAEA, INDC(NDS)-0833, 2021).", "The isomer shift is against CaSnO₃ or SnO₂, from the density at the nucleus by a straight line that is fitted to the measured shifts of 27 sites. How well it ranks similar crystals hasn't been tested.", "Spin–orbit coupling is left out, which can move the gradients at and beside Sn. In our tests it moved some heavy elements' by next to nothing, and Bi's in Bi₂Se₃ by over half.", "The remaining notes are on the crystal's structure and ground state.", "r²SCAN puts grey tin, the reference for Sn, about 0.1 eV per atom too far below white tin, the metal (against the real difference in Mehl et al., arXiv:2010.07168). So a metal's formation energy can be about 0.1 eV too high for each Sn atom, as our fit to measured intermetallics also finds, with a wide scatter. That changes its energy above the hull only where elemental Sn is a competing phase."], "structure": {"cell": {"a": 4.133, "c": 8.303}, "sites": [["Ag", "1a", 0, 0, 0], ["Ag", "1b", 0, 0, 0.5], ["Ag", "4i", 0, 0.5, 0.2375], ["Al", "1c", 0.5, 0.5, 0], ["Sn", "1d", 0.5, 0.5, 0.5]], "relaxed_in": "r²SCAN", "starting_structure": "a calculated one from the Alexandria database"}, "values": {"sites": {"Sn": {"isomer_shift_mm_per_s": 2.08, "quadrupole_splitting_mm_per_s": -0.16, "Vzz_1e21_V_per_m2": 1.9, "asymmetry": 0, "Vzz_axis": "along c"}}}, "ground_state": {"method": "r²SCAN", "program": "dft", "energy_above_hull_meV_per_atom": 56, "magnetic_order": "none"}, "notes_on_the_results": {"notes": ["At Sn, a coarser mesh of k-points changes the quadrupole splitting by 0.02 mm/s.", "By Löwdin's projections, Sn's valence shell holds 1.66 s and 3.22 p electrons, of which the p orbital along the axis of Vzz holds 1.07 electrons, and the two across it 1.08 each on average. These counts move charge from anions to cations, so they compare only between sites with like neighbours, and to about 0.03 electron. In our tests an imbalance of under 0.2 electron followed the gradient poorly. In a few test crystals an s electron was worth about +3.6 mm/s of shift, and a p electron −0.4."]}, "run_times": {"this_property": ["r²SCAN single point with electric field gradients (8 atoms, 2,744 k-points): 10 s on 16 vCPUs (AMD EPYC).", "r²SCAN single point with electric field gradients (8 atoms, 1,280 k-points): 20 s on 4 vCPUs (AMD EPYC).", "r²SCAN single point (8 atoms, 576 k-points): 18 s on 4 vCPUs (AMD EPYC).", "Together these used 5.2 vCPU-minutes."]}}